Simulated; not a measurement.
{"step": "TaCpN* + H* → TaN* + CpH*", "abbreviations": {"CpH": "cyclopentadiene, C5H6", "Cp": "cyclopentadienyl, C5H5"}, "face": "ε-TaN(10-11)", "about": "Part of a network of reactions for the thermal atomic layer deposition of TaN on itself. The slab was cut from the crystal at rev-vdW-DF2's lattice (a = 5.210, c = 2.913 Å), and is 9.2 Å thick, with its lowest 58% of atoms held and N outermost. In rev-vdW-DF2 it had the lowest surface energy of 12 endings with the film's own formula, of 4 low-index faces that aren't polar, each in its smallest cell. In rev-vdW-DF2's tests of this slab with Cl, CO and an adatom, a finer k-mesh than the energies' moved an energy of adsorption by up to 0.02 eV (0.7%), a wider cell (where the site was the same) by 0.006 eV (0.3%), and more held layers by 0.03 eV (1.1%), where the percentages are of those energies' mean size. Vibrations are taken on a rigid slab, so by the reduced mass the stretch of a bond to one of its N, other than H's, can be a quarter or more too low. The film is taken to be this form of the crystal, though it may grow in another, or be amorphous.", "method": "Plane-wave PAW DFT in our DFT code. rev-vdW-DF2 made the structures and vibrations, from starts that learned potentials proposed, and r²SCAN+rVV10, optB88-vdW and RPBE are single points on those structures. optB88-vdW is close kin to rev-vdW-DF2, so their agreement shows little, and RPBE has no dispersion, so it binds large fragments too weakly. A star marks what is adsorbed. Each fragment is alone in its cell on a clean face, where a film that grows is crowded and rough. Energies are electronic, with no zero-point energy unless they say so. The slab is Ta48N48, with its lowest 56 atoms held, in a cell of 1.12 nm² by 27.5 Å, with a dipole correction. Its k-mesh is 2×2 shifted for structures and 3×3 shifted for energies, which are extrapolated from a Gaussian smearing of 0.2 eV. Each energy had a search for lower electronic states. rev-vdW-DF2's also tested for a magnet, and the other methods have spin only where it found one. Wavenumbers are with the slab held still, so by the reduced mass the stretch of a bond to one of its atoms is too low, by up to about half where that atom is much the lighter. Reactants and products are each at their lowest found, and apart, from runs that aren't among those timed here. Atoms count as bonded within 1.22 times the sum of their covalent radii plus 0.1 Å, and hollows of different stacking aren't told apart.", "search": "The learned potential PET-MAD began 64 scans, and refined the lowest. Another learned potential climbed from 32 copies of the lowest tops. DFT tried 2 of the lowest paths, and a lower one may exist. Moves between sites and conformers are taken to be faster than the step. One calculator jumped between all these structures, which is the likely cause of any warning on its trajectory's energy.", "known_errors": ["Against 15 barriers of small molecules on Ru, Rh, Ir and NiAl, derived from measurements (three are those of functionals that match molecular beams, one of them RPBE), the mean absolute error was 0.41 eV (46% of the mean size) in rev-vdW-DF2, 0.50 (55%) in r²SCAN+rVV10, 0.35 (39%) in optB88-vdW and 0.16 (18%) in RPBE. On average rev-vdW-DF2 put the 7 from the gas 0.56 eV (77%) too low, the 5 splittings on the surface 0.29 eV (31%) too low and the 3 recombinations 0.28 eV (22%) too high. In rev-vdW-DF2, 29 differences between them of over 0.2 eV (0.87 on average) were 58% off, and 86% had the right sign. So rev-vdW-DF2 missed our pass mark (0.2 eV and 25%, with differences under 50% off and 85% right in sign). RPBE met it. Trends between faces are barely tested. No measured case had a halogen, a precursor or a large ligand, or was on Mo or a silicide.", "In all 26 whole reactions that were checked against tabulated enthalpies (of metal halides, carbonyls and RuO₄), all four methods put the way from the gaseous precursor to the film too far uphill, by a mean 1.6 to 1.9 eV a molecule (47% to 57% of the mean size). Their spread doesn't show this error, and how it's shared among the steps is unknown.", "A random 162 steps were searched again on PET-MAD alone, about three times as hard and from another seed. In rev-vdW-DF2 its top was over 0.1 eV lower (about 14% of a typical barrier) in 24, and that much higher in 11. Only 10 of the lower ones were converged saddles that lead to the products, and those were at most 0.5 eV lower.", "As a test of the program alone, VASP made r²SCAN+rVV10 single points on the same structures for 1099 steps of smaller fragments without spin. Its barriers differed from our DFT code's by a mean 0.004 eV (0.6% of their mean size), and by at most 0.03."], "outcome": "The top is a saddle that was converged on DFT's forces, with a negative curvature along its mode. DFT relaxations from its two sides gave the structures before and after it. Those could stop at 0.05 eV/Å, so either may be a shelf and no true minimum. It's the highest point of a path of several stages, not all of which DFT followed.", "top_above_the_reactants_eV": {"rev-vdW-DF2": 3.06, "r²SCAN+rVV10": 3.06, "optB88-vdW": 2.97, "RPBE": 2.98, "range": "0.09 eV, 3% of their mean size (0.09 eV without RPBE)"}, "reaction_energy_eV": {"rev-vdW-DF2": 1.36, "r²SCAN+rVV10": 1.31, "optB88-vdW": 1.31, "RPBE": 1.63, "range": "0.32 eV, 23% of their mean size (0.05 eV without RPBE)", "signs": "agree"}, "rates": {"about": "By transition-state theory, at kT/h over the highest in free energy of the top and the two sides, with no tunnelling, diffusion or count of equivalent paths. Where two fragments meet, a constant is per site, and is to be multiplied by both coverages. The adsorbate's atoms vibrate harmonically on a rigid slab, with imaginary modes and those under 50 cm⁻¹ raised to that, which understates the entropy of what is loosely bound.", "°C": [200, 300, 400], "forward": {"rev-vdW-DF2_zero_point_change_to_the_top_eV": 0.04, "rev-vdW-DF2_prefactor_over_the_top_at_300_°C_per_s": "4.1e+12", "log10_rate_constant_per_s": {"rev-vdW-DF2": [-20.5, -14.7, -10.6], "r²SCAN+rVV10": [-20.5, -14.7, -10.6], "optB88-vdW": [-19.4, -13.8, -9.9], "RPBE": [-19.6, -14.0, -10.0], "range": [1.1, 0.9, 0.7], "range_without_RPBE": [1.1, 0.9, 0.7]}}, "backward": {"rev-vdW-DF2_zero_point_change_to_the_top_eV": -0.01, "rev-vdW-DF2_prefactor_over_the_top_at_300_°C_per_s": "7.0e+13", "log10_rate_constant_per_s": {"rev-vdW-DF2": [-4.2, -1.0, 1.2], "r²SCAN+rVV10": [-4.8, -1.5, 0.8], "optB88-vdW": [-3.8, -0.7, 1.5], "RPBE": [-0.5, 2.0, 3.9], "range": [4.3, 3.5, 3.1], "range_without_RPBE": [1.0, 0.8, 0.7]}}}, "in_rev-vdW-DF2": {"apart": {"TaCpN*": "Ta to 2 N and 4 Ta; C to 1 Ta; N to 2 Ta", "H*": "H to 2 Ta", "TaN*": "Ta to 1 N and 4 Ta; N to 2 Ta", "CpH*": "C to 2 Ta; C to 3 Ta; H to 1 Ta; C to 1 Ta (×2)"}, "along_the_path": {"before": {"eV_against_the_top_on_the_structures_mesh": -0.88, "parting_Ta1–C2_Å": 2.33, "forming_C10–H13_Å": 1.1, "bonded": "Ta to 2 N and 4 Ta; C to 1 Ta (×2); N to 2 Ta"}, "top": {"eV_against_the_top_on_the_structures_mesh": 0.0, "parting_Ta1–C2_Å": 4.03, "forming_C10–H13_Å": 1.1, "bonded": "Ta to 2 N and 4 Ta; C to 1 Ta (×2); N to 2 Ta"}, "after": {"eV_against_the_top_on_the_structures_mesh": -0.12, "parting_Ta1–C2_Å": 4.7, "forming_C10–H13_Å": 1.11, "bonded": "Ta to 2 N and 4 Ta; C to 1 Ta; C to 2 Ta; N to 2 Ta"}}, "at_the_top": {"bonds_to_the_slab_Å": {"Ta1–N(s)": [1.97, 2.05], "Ta1–Ta(s)": [2.81, 2.99, 3.01, 3.42], "C6–Ta(s)": [2.26], "C8–Ta(s)": [2.38], "N12–Ta(s)": [2.08, 2.42]}, "own_bonds_Å": {"C2–C4": 1.35, "C4–C6": 1.47, "C6–C8": 1.48, "C2–C10": 1.51, "C8–C10": 1.54, "Ta1–N12": 1.87}, "bader_charge_e": -0.46, "bader_charges_e": {"Ta1": 1.59, "C2": -0.07, "C4": -0.06, "C6": -0.27, "C8": -0.35, "C10": 0.04, "N12": -1.38}, "work_function_eV": {"clean": 4.28, "with_it": 4.1}, "d_band_centre_of_the_bonded_atoms_when_clean_eV": 0.92, "moment_of_the_cell_μB": 0.77, "largest_move_of_a_slab_atom_Å": 0.16, "wavenumbers_cm-1": "37i 74 85 90 145 147 172 205 236 276 366 493 542 674 691 694 763 780 856 895 903 911 960 1008 1027 1079 1120 1162 1226 1269 1317 1422 1546 2843 2859 2976 3026 3043 3101", "structure_Å": "Ta1 0.00 0.00 0.99; C2 -1.74 -3.04 2.97; H3 -0.87 -3.03 3.63; C4 -2.50 -1.97 2.66; H5 -2.36 -0.95 3.04; C6 -3.57 -2.32 1.71; H7 -4.57 -1.89 1.82; C8 -3.39 -3.76 1.40; H9 -4.33 -4.35 1.44; C10 -2.29 -4.30 2.35; H11 -2.75 -4.93 3.14; N12 1.57 -1.02 0.87; H13 -1.53 -4.93 1.88; Ta(s) -1.61 0.28 -1.31; Ta(s) 0.37 2.87 -0.84; Ta(s) 0.47 -2.38 -0.80; N(s) 0.46 0.82 -0.83; Ta(s) 2.61 0.19 -0.47; N(s) -1.14 -1.32 0.08; Ta(s) -2.87 -2.33 -0.43"}}, "run_times": ["a search for a fragment's poses with the learned potential PET-MAD (108 atoms): 510 s on 16 vCPUs (AMD EPYC).", "a search for a step's saddles with the learned potential PET-MAD (109 atoms): 3,679 s on 16 vCPUs (Intel Xeon).", "rev-vdW-DF2 search for a saddle and its ends in our DFT code, with the learned potential PET-MAD choosing the steps (109 atoms): 19,089 s on 16 vCPUs (AMD EPYC).", "rev-vdW-DF2 relaxation of a slab in our DFT code (96 atoms): 72 s on 16 vCPUs (AMD EPYC).", "rev-vdW-DF2 single point on a slab in our DFT code, with a search for lower electronic states, 2 runs (96 atoms): 88 to 674 s each on 16 vCPUs (AMD EPYC, Intel Xeon).", "r²SCAN+rVV10 single point on a slab in our DFT code, with a search for lower electronic states (96 atoms): 280 s on 16 vCPUs (AMD EPYC).", "optB88-vdW single point on a slab in our DFT code, with a search for lower electronic states (96 atoms): 127 s on 16 vCPUs (Intel Xeon).", "RPBE single point on a slab in our DFT code, with a search for lower electronic states (96 atoms): 103 s on 16 vCPUs (Intel Xeon).", "searches for saddles and their ends with a learned potential, and not DFT (109 atoms): 12 s on one shared H100.", "rev-vdW-DF2 single point on a slab in our DFT code, with a search for lower electronic states (109 atoms): 471 s on 32 vCPUs (AMD EPYC).", "r²SCAN+rVV10 single point on a slab in our DFT code, with a search for lower electronic states (109 atoms): 1,401 s on 32 vCPUs (AMD EPYC).", "optB88-vdW single point on a slab in our DFT code, with a search for lower electronic states (109 atoms): 528 s on 32 vCPUs (AMD EPYC).", "RPBE single point on a slab in our DFT code, with a search for lower electronic states (109 atoms): 401 s on 32 vCPUs (AMD EPYC).", "rev-vdW-DF2 force constants of an adsorbate by finite differences in our DFT code, 3 runs (109 atoms): 1,397 to 3,150 s each on 16 vCPUs (AMD EPYC, Intel Xeon)."]}